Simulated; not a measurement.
{"formula": "Sr3ScIn12", "space_group": "P4/mmm", "property": "optical response and colour of a metal", "method": {"name": "r²SCAN", "program": "dft", "known_error": "In our tests on 21 metals, its reflectance near 633 nm missed the measured one by 4 percentage points in the median, but by 19 to 28 in copper, TiN and AuAl₂, and in an earlier test by 38 in VN."}, "notes": ["The spectrum is that of independent particles, without local fields or spin–orbit coupling. The free electrons' damping isn't calculated, but taken as 0.1 eV. The transitions between bands are smeared by 0.1 eV, and their lifetimes, which would smooth peaks and dips, are left out.", "A reflectance is a flat surface's at normal incidence, and the colour is that of its mirror reflection in daylight. They and ε are means over polarisations. The film is free-standing and has that mean ε, and the sunlight is AM1.5G. The sphere is far smaller than the wavelength, and a value for a range is a mean over photon energy.", "The lowest plasmon is taken as the first energy at which ε₁ rises through zero with an ε₂ under 2, or under 5 if that zero is sharp. The strongest peak of energy loss can lie far higher. Over 8 eV ε₁ often grazes zero, so the plasmon can be many eV wide, and another zero could have counted. Its energy hasn't been tested against measurement."], "values": {"unscreened_plasma_energy_of_free_electrons_eV": 5.47, "least_unscreened_plasma_energy_over_polarisations_eV": 5.05, "polarisation_of_plasmon_and_onset": "across c", "lowest_plasmon_eV": 11.49, "interband_onset_eV": null, "reflectance_percent": {"450 nm": 72, "550 nm": 78, "633 nm": 79, "650 nm": 79}, "permittivity_at_633_nm": {"ε1": -22, "ε2": 17}, "interband_ε2": {"0.5 eV": 103, "0.75 eV": 76, "1 eV": 56, "1.25 eV": 41, "1.5 eV": 31, "2 eV": 16, "3 eV": 7.7, "5 eV": 4.3}, "plasmonic_quality_−ε1/ε2_at_633_nm": 1.3, "colour_CIELAB": {"L*": 91, "a*": 0, "b*": 4, "C*": 4}, "sunlight_absorbed_by_an_opaque_piece_percent": 22, "daylight_through_a_10_nm_film_percent": 24, "width_of_hyperbolic_range_eV": 0.0, "absorption_of_a_small_sphere_in_water_um2_per_um3": {"400 to 700 nm": 14, "700 to 1350 nm": 2.4}, "mean_interband_ε2_from_800_to_2500_nm": 58}, "structure": {"cell": {"a": 4.75, "c": 18.924}, "sites": [["Sr", "1a", 0, 0, 0], ["Sr", "2g", 0, 0, 0.2613], ["Sc", "1b", 0, 0, 0.5], ["In", "1c", 0.5, 0.5, 0], ["In", "1d", 0.5, 0.5, 0.5], ["In", "2h", 0.5, 0.5, 0.2517], ["In", "4i", 0, 0.5, 0.1299], ["In", "4i", 0, 0.5, 0.3882]], "relaxed_in": "r²SCAN", "starting_structure": "a calculated one from the Alexandria database"}, "ground_state": {"method": "r²SCAN", "program": "dft", "energy_above_hull_meV_per_atom": 80, "magnetic_order": "none"}, "notes_on_the_results": {"notes": ["The free electrons' plasma energy is 5.47 eV (5.7 across c and 5.0 along c). The plasmon is given for light polarised across c, where the crystal conducts best. With the transitions between bands, the lowest plasmon lies at 11.49 eV, where that polarisation's ε₁ rises through zero and ε₂, with the free electrons' part, is 0.18.", "For light polarised across c, the ε₂ of the transitions between bands is already over 1 at 0.3 eV, the lowest energy that is looked at, so no onset is given. A clear window, in which it stays under 1 just above the plasmon, is looked for only where the plasmon lies under 5 eV.", "The absorption of a small sphere of it in water has no strong, clear peak between 0.5 and 5 eV, but rises to 120 μm² per μm³ by 5 eV. The sphere's plasmon needs ε₁ near −3.5 and a small ε₂."]}, "run_times": {"this_property": ["r²SCAN single point with independent-particle optics (16 atoms, 243 k-points, 239 bands, k·p interpolation between the k-points): 60 s on 16 vCPUs (Intel Xeon)."]}}